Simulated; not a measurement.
{"material": "amorphous SiO₂/largely crystalline HfO₂ with an oxide layer of 50% Dy and 50% Nb", "family": "dipole layers between amorphous silica and largely crystalline hafnia", "design": {"dopant": "Dy", "codopant": "Nb", "share": 50}, "added_cations_1e14_per_cm2": {"Dy": 3.63, "Nb": 3.63}, "method": "Learned potentials made this structure. NEP89 quenched the two films, and PET-MAD relaxed them, and then, with every mass set to 25 u, melted the middle of the stack at 5000 K, held it at 3200 K for 4.5 ps, cooled it to 1400 K in 9 ps and then to 100 K, and relaxed it. r²SCAN in our DFT code at 500 eV (PAW, Γ point, dipole correction) then relaxed it for up to 12 steps, towards 0.12 eV/Å. Atoms tagged 0 stayed where the potentials put them, and those tagged 2 moved as one body. The undoped stacks' and crystalline oxides' values were calculated beforehand in our DFT code, with the same PAW files. A threshold shift is the vacuum step of a blank, which is the same stack with a layer of HfO₂, less this stack's. The learned potential is poor for open 4f shells, so it melted Y in place of Dy, and only the DFT relaxation tells the two apart. There Dy is trivalent, with its 4f electrons held in the core, so their levels are left out of the gap.", "check_against_measurements": "This method missed its check: for six elements, differences between mean shifts were 0.32 V off, where 0.25 was allowed and predicting no change gives 0.44. That supports a large change's direction, and not its size. The other quantities are unchecked. Measured with Dy alone, in other stacks: about −0.25 V from a 1 nm cap, of which an unknown share reached the interface (Van Elshocht et al., Journal of Vacuum Science and Technology B 27, 209, 2009). No measured shift was compared for Nb.", "limits": "There is no silicon channel, gate metal or fixed charge, and the layer was put at the interface by hand. The potentials have no explicit long-range electrostatics. PET-MAD's energies favour large dipoles more than r²SCAN's do, so it probably exaggerates differences between layers. The slab's free faces can set its gap. The melt's height is fixed by an assumed volume for each oxide, which the added thickness mostly repeats.", "note": "This is one small glass. Its step scatters from glass to glass by 0.6 to 1.2 V, depending on the layer, so only the mean of many is a prediction. A state's shares are as our DFT code divides it among the atoms, and another division would give other shares.", "caution": "Some of these results are doubtful; see the notes after them.", "zero_of_the_shifts": "The blank only adds HfO₂ to HfO₂, which should shift nothing, yet its vacuum step lies 0.26 ± 0.05 V from that of the stack with no layer, for an unknown cause. So the zero of these shifts is unsure by about that much, and those from the blank were mostly more negative than the measured ones.", "threshold_shift_of_all_cells_V": {"mean": -0.308, "standard_error": 0.074, "cells": 126, "mean_from_the_stack_with_no_layer": -0.041}, "r2SCAN": {"vacuum_step_hafnia_less_silica_eV": -1.971, "slab_gap_eV": 3.812, "highest_filled_state_shares": {"O": 0.94, "Si": 0.0, "Hf": 0.03, "Dy": 0.01, "Nb": 0.01}, "lowest_empty_state_shares": {"O": 0.33, "Si": 0.0, "Hf": 0.12, "Dy": 0.01, "Nb": 0.54}, "threshold_shift_V": 0.075, "largest_force_left_eV_per_angstrom": 0.494, "dopants": {"Dy": {"effective_coordination_number": 5.64, "oxygen_bond_angstrom": 2.289, "share_of_its_oxygens_on_Si": 0.27, "share_of_its_oxygens_on_Hf": 0.45}, "Nb": {"effective_coordination_number": 4.31, "oxygen_bond_angstrom": 1.917, "share_of_its_oxygens_on_Si": 0.15, "share_of_its_oxygens_on_Hf": 0.55}}, "Si_O_Si_bridges": 44, "oxygens_on_one_Si": 8, "O_O_bonds": 0}, "structure_from_the_learned_potentials": {"cell_angstrom": [10.5, 10.5, 30.0], "elements": "O O O O Si Si O Si Si Si Si O O Si O O O O Si O O O Si O O O Si Si O Si Si Si Si O O O O Si O O O Si O Si O O O O Si O O O O O O Si Si O Si O O O O O Si O O O O Si O O Hf O O O O O O O O O O O O O O Hf O Hf O Hf O O Hf O O O O O Hf Hf O Hf O O O O O Hf O Hf Hf Hf O Hf O Hf O Hf O O O O O O Hf Hf Hf O Hf O O O Hf Hf Hf O O O O Hf Hf O O O Dy O O O Nb O Nb Nb Dy O Nb O O O O O Dy O O Dy O O", "tags": "111001101011111101001001001001000101011101111011100000110100111010100101112111121122211222112212121121212222222112221212121211122212112121121112111111111111111111111111", "positions_angstrom": [[1.492, 3.852, 11.368], [0.427, 5.385, 16.495], [5.259, 6.464, 13.775], [1.158, 9.436, 7.502], [10.282, 9.322, 8.308], [8.622, 7.034, 15.86], [5.16, 4.798, 15.731], [3.871, 9.848, 6.816], [0.965, 3.527, 12.88], [7.702, 5.45, 6.768], [3.615, 0.305, 9.69], [4.44, 6.914, 11.16], [1.149, 6.38, 10.81], [9.833, 5.979, 13.259], [4.404, 8.733, 13.108], [9.041, 5.491, 11.962], [6.388, 6.367, 6.569], [1.835, 8.806, 11.595], [8.786, 3.986, 9.161], [4.925, 8.612, 6.646], [10.283, 4.497, 9.461], [4.45, 1.598, 9.138], [5.206, 7.167, 7.329], [10.158, 2.557, 12.882], [5.641, 7.363, 8.894], [8.546, 9.056, 5.728], [4.267, 7.154, 12.75], [4.771, 2.083, 7.625], [7.656, 3.997, 6.033], [1.182, 4.908, 10.142], [1.164, 9.407, 5.89], [3.706, 4.853, 8.224], [9.131, 0.048, 6.131], [4.826, 4.929, 9.405], [3.899, 6.18, 7.289], [8.01, 3.595, 10.497], [9.299, 10.493, 7.761], [7.64, 4.723, 11.614], [0.044, 0.18, 12.037], [10.0, 7.897, 16.008], [9.624, 7.906, 7.848], [1.017, 10.037, 10.942], [2.688, 6.763, 12.998], [10.02, 0.998, 13.313], [4.446, 10.252, 10.953], [0.422, 7.996, 5.482], [2.08, 0.55, 10.236], [6.775, 5.89, 10.903], [5.456, 6.271, 10.089], [3.931, 3.467, 7.393], [6.352, 2.299, 7.492], [4.395, 0.877, 6.581], [0.125, 0.099, 5.425], [2.744, 9.601, 5.632], [5.857, 0.373, 13.129], [2.272, 1.243, 14.29], [9.46, 7.758, 6.212], [0.478, 4.885, 13.615], [7.792, 2.586, 6.839], [8.871, 6.288, 5.992], [7.02, 4.032, 12.884], [5.874, 4.028, 18.646], [0.125, 7.369, 13.019], [8.246, 1.367, 5.849], [4.474, 10.251, 12.578], [8.867, 2.793, 8.05], [2.096, 2.794, 13.801], [2.251, 5.004, 8.923], [7.91, 5.144, 8.373], [1.471, 7.316, 12.087], [3.472, 9.816, 8.404], [10.488, 9.411, 9.872], [2.203, 2.515, 18.794], [1.569, 9.529, 17.275], [1.48, 9.492, 24.572], [8.38, 9.486, 20.919], [6.402, 2.155, 15.32], [2.919, 7.82, 19.231], [3.288, 4.381, 19.21], [6.722, 5.994, 24.575], [3.116, 8.277, 15.9], [5.709, 6.104, 20.353], [1.794, 7.742, 22.756], [9.538, 9.497, 24.523], [9.534, 6.001, 24.53], [5.27, 9.985, 15.564], [0.487, 9.267, 20.933], [5.575, 0.744, 24.144], [4.325, 4.251, 22.562], [8.167, 5.997, 23.053], [3.233, 0.525, 18.628], [4.524, 7.846, 20.466], [4.324, 0.744, 22.557], [7.05, 4.246, 22.76], [7.146, 5.927, 18.738], [7.049, 0.745, 22.759], [0.567, 7.292, 18.581], [4.28, 6.004, 24.521], [8.373, 5.914, 20.758], [5.863, 2.559, 20.85], [5.579, 4.246, 24.147], [4.61, 0.714, 20.371], [7.049, 7.746, 22.762], [4.737, 4.287, 20.567], [1.798, 0.744, 22.755], [9.577, 0.745, 22.569], [9.536, 2.495, 24.524], [6.723, 9.496, 24.575], [1.795, 4.248, 22.75], [2.912, 9.493, 23.039], [4.282, 9.496, 24.512], [9.655, 0.511, 20.409], [1.7, 9.587, 19.382], [0.332, 0.744, 24.15], [9.576, 4.248, 22.57], [5.574, 7.745, 24.148], [7.998, 7.7, 18.91], [0.333, 4.244, 24.151], [7.337, 7.972, 15.819], [0.33, 7.742, 24.154], [3.206, 9.648, 20.914], [1.479, 5.99, 24.574], [4.944, 9.058, 17.805], [1.479, 2.497, 24.567], [2.968, 0.914, 15.694], [3.245, 2.397, 20.709], [7.174, 2.502, 19.305], [2.915, 5.995, 23.042], [8.165, 9.496, 23.051], [4.282, 2.496, 24.511], [9.724, 4.441, 20.537], [6.723, 2.495, 24.571], [5.511, 6.407, 17.716], [0.758, 4.105, 19.187], [8.167, 2.495, 23.05], [9.607, 7.868, 20.276], [2.914, 2.497, 23.037], [5.697, 9.431, 20.354], [8.674, 2.531, 20.882], [9.577, 7.742, 22.569], [0.402, 6.113, 20.777], [1.942, 5.975, 19.465], [1.318, 7.417, 16.723], [4.324, 7.744, 22.559], [8.584, 0.618, 13.891], [3.12, 0.513, 13.118], [5.268, 7.47, 15.703], [0.571, 2.38, 17.309], [8.588, 4.138, 18.763], [8.932, 3.264, 15.899], [9.984, 3.994, 17.161], [8.731, 6.126, 14.457], [3.651, 9.926, 16.77], [4.246, 4.683, 17.292], [7.075, 9.673, 18.356], [0.677, 0.708, 14.506], [6.809, 0.496, 14.853], [8.244, 5.774, 16.876], [5.914, 1.054, 18.797], [0.962, 1.116, 19.705], [3.245, 6.008, 21.019], [8.563, 1.132, 18.744], [7.117, 4.21, 14.919], [7.928, 0.002, 16.415], [2.761, 5.922, 17.281], [10.034, 0.324, 16.909], [9.96, 9.61, 18.787], [3.43, 3.016, 17.209]]}, "structure_after_r2SCAN": {"cell_angstrom": [10.5, 10.5, 30.0], "elements": "O O O O Si Si O Si Si Si Si O O Si O O O O Si O O O Si O O O Si Si O Si Si Si Si O O O O Si O O O Si O Si O O O O Si O O O O O O Si Si O Si O O O O O Si O O O O Si O O Hf O O O O O O O O O O O O O O Hf O Hf O Hf O O Hf O O O O O Hf Hf O Hf O O O O O Hf O Hf Hf Hf O Hf O Hf O Hf O O O O O O Hf Hf Hf O Hf O O O Hf Hf Hf O O O O Hf Hf O O O Dy O O O Nb O Nb Nb Dy O Nb O O O O O Dy O O Dy O O", "tags": "111001101011111101001001001001000101011101111011100000110100111010100101112111121122211222112212121121212222222112221212121211122212112121121112111111111111111111111111", "positions_angstrom": [[1.446, 4.032, 11.392], [0.057, 5.935, 16.547], [5.234, 6.522, 13.88], [1.158, 9.436, 7.502], [10.282, 9.322, 8.308], [8.418, 7.638, 15.535], [4.672, 4.782, 15.718], [3.871, 9.848, 6.816], [0.958, 3.693, 12.902], [7.702, 5.45, 6.768], [3.61, 0.311, 9.693], [4.538, 6.927, 11.204], [1.179, 6.518, 10.72], [9.802, 6.094, 13.269], [4.427, 8.773, 13.172], [9.068, 5.471, 11.991], [6.388, 6.367, 6.569], [1.849, 8.915, 11.628], [8.786, 3.986, 9.161], [4.925, 8.612, 6.646], [10.264, 4.566, 9.448], [4.45, 1.598, 9.138], [5.206, 7.167, 7.329], [10.203, 2.659, 12.929], [5.641, 7.363, 8.894], [8.546, 9.056, 5.728], [4.283, 7.175, 12.764], [4.771, 2.083, 7.625], [7.656, 3.997, 6.033], [1.157, 5.011, 10.113], [1.164, 9.407, 5.89], [3.706, 4.853, 8.224], [9.131, 0.048, 6.131], [4.82, 4.945, 9.419], [3.899, 6.18, 7.289], [8.034, 3.587, 10.508], [9.299, 10.493, 7.761], [7.661, 4.748, 11.586], [0.019, 0.267, 12.064], [9.799, 8.48, 15.843], [9.624, 7.906, 7.848], [0.993, 10.115, 10.954], [2.695, 6.826, 12.953], [10.143, 1.105, 13.391], [4.442, 10.249, 10.967], [0.422, 7.996, 5.482], [2.082, 0.604, 10.246], [6.856, 5.926, 10.831], [5.497, 6.274, 10.08], [3.931, 3.467, 7.393], [6.352, 2.299, 7.492], [4.395, 0.877, 6.581], [0.125, 0.099, 5.425], [2.744, 9.601, 5.632], [6.012, 0.326, 13.081], [2.435, 1.5, 14.262], [9.46, 7.758, 6.212], [0.431, 5.003, 13.714], [7.792, 2.586, 6.839], [8.871, 6.288, 5.992], [6.906, 4.127, 12.809], [5.524, 4.701, 18.609], [0.13, 7.445, 12.942], [8.246, 1.367, 5.849], [4.57, 10.307, 12.584], [8.867, 2.793, 8.05], [2.197, 3.005, 13.7], [2.251, 5.004, 8.923], [7.91, 5.144, 8.373], [1.481, 7.402, 12.036], [3.472, 9.816, 8.404], [10.492, 9.453, 9.88], [1.823, 3.151, 18.878], [1.332, 10.11, 17.248], [1.181, 10.189, 24.588], [8.057, 10.172, 20.888], [6.398, 2.381, 15.044], [2.624, 8.481, 19.208], [2.972, 5.022, 19.221], [6.424, 6.69, 24.591], [2.942, 8.805, 15.967], [5.351, 6.854, 20.142], [1.496, 8.438, 22.771], [9.239, 10.194, 24.538], [9.235, 6.698, 24.546], [5.11, 10.383, 15.564], [0.147, 9.899, 20.917], [5.276, 1.441, 24.16], [4.026, 4.948, 22.578], [7.868, 6.694, 23.069], [2.928, 1.12, 18.675], [4.2, 8.567, 20.473], [4.026, 1.441, 22.573], [6.751, 4.943, 22.775], [6.786, 6.605, 18.484], [6.75, 1.442, 22.775], [0.268, 7.957, 18.551], [3.982, 6.701, 24.536], [8.07, 6.629, 20.852], [5.542, 3.317, 20.887], [5.28, 4.942, 24.163], [4.256, 1.404, 20.406], [6.75, 8.442, 22.778], [4.42, 5.038, 20.559], [1.499, 1.441, 22.771], [9.278, 1.442, 22.585], [9.238, 3.192, 24.54], [6.424, 10.192, 24.591], [1.496, 4.945, 22.765], [2.614, 10.19, 23.055], [3.983, 10.193, 24.528], [9.356, 1.205, 20.421], [1.363, 10.228, 19.369], [0.033, 1.44, 24.166], [9.277, 4.945, 22.586], [5.275, 8.442, 24.164], [7.665, 8.319, 18.91], [0.034, 4.941, 24.167], [7.238, 8.638, 15.086], [0.031, 8.439, 24.169], [2.86, 10.306, 20.938], [1.18, 6.687, 24.589], [4.801, 9.674, 17.925], [1.18, 3.194, 24.582], [3.075, 1.42, 15.732], [2.909, 3.074, 20.75], [6.827, 3.217, 19.355], [2.616, 6.692, 23.058], [7.866, 10.192, 23.067], [3.983, 3.193, 24.527], [9.369, 5.158, 20.553], [6.424, 3.192, 24.587], [5.206, 6.909, 17.327], [0.418, 4.72, 19.22], [7.868, 3.192, 23.066], [9.288, 8.508, 20.27], [2.615, 3.194, 23.053], [5.368, 10.157, 20.481], [8.359, 3.258, 20.912], [9.278, 8.439, 22.585], [0.098, 6.789, 20.75], [1.64, 6.624, 19.445], [1.058, 7.989, 16.71], [4.025, 8.441, 22.575], [8.847, 0.758, 14.286], [3.312, 0.668, 13.185], [5.148, 8.139, 15.47], [0.151, 2.878, 17.322], [8.232, 4.894, 18.739], [8.448, 3.955, 15.975], [9.639, 4.516, 17.185], [8.661, 6.466, 14.36], [3.457, 10.42, 16.873], [3.882, 5.172, 17.243], [6.889, 10.409, 18.673], [0.896, 0.875, 14.47], [6.776, 0.665, 14.88], [7.848, 6.632, 16.714], [5.568, 1.765, 18.871], [0.671, 1.736, 19.797], [2.946, 6.692, 21.02], [8.188, 1.821, 18.854], [6.645, 4.638, 14.778], [7.647, 0.379, 16.617], [2.408, 6.492, 17.286], [9.792, 0.741, 16.692], [9.652, 10.298, 18.747], [2.904, 3.58, 17.26]]}, "notes_on_the_results": {"known_limit": "Where our DFT code holds a lanthanide's 4f shell in the core, it uses pslibrary's PAW files with an added f projector. That projector was set by agreement with VASP, so a repeat in VASP isn't wholly independent. "}, "run_times": ["melt and quench of 2 cells with the learned potential PET-MAD, 64 runs (168 atoms): 1,987 to 5,715 s each on 4 vCPUs (AMD EPYC, Intel Xeon).", "r²SCAN relaxation in our DFT code, 127 runs (168 atoms): 121 to 622 s each on 16 vCPUs (AMD EPYC, Intel Xeon).", "HSE06 single point in our DFT code, 4 runs (168 atoms): 424 to 1,151 s each on 16 vCPUs (AMD EPYC, Intel Xeon)."]}